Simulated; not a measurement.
{"formula": "Cr3BO6", "space_group": "Pnma", "property": "lattice thermal conductivity", "of": {"temperature_K": 600}, "method": {"name": "the phonons' Boltzmann equation with three-phonon, four-phonon and isotope scattering but none by spins, and wave-like tunnelling between branches, on forces from r²SCAN+U", "program": "The DFT code, phono3py 4.13 and FourPhonon 1.3, with our own scripts for the force constants", "known_error": "In our test of r²SCAN near 300 K on 44 crystals that are bonded in three dimensions, it lay typically 13% above single crystals' measured values and 50% above polycrystals', and one in ten was off by a factor of 2. None of those was a metal or a magnet, or held hydrogen."}, "notes": ["The crystal is taken as perfectly ordered, and any mixing of its elements on one kind of site, as in a solid solution, would usually lower the conductivity, and greatly if their masses differ widely.", "The conductivity is a mean over directions, for the perfect lattice as it is at 0 K, whether or not that survives to this temperature.", "The force constants were fitted to the forces in 36 randomly displaced supercells, with Born charges found by perturbation theory with PBEsol+U, on the crystal as relaxed in that, with a U of 2.8 eV on Cr.", "The strongest bonds set the cubic forces' share, which says little of a loosely held atom.", "The carriers' medians are weighted by the heat that each mode carries, and that of the free path needn't be the product of the other two. These medians follow whichever modes still carry the heat, so more scattering can raise them.", "Branches are counted from the lowest at each wavevector.", "The phonons' mesh has 105 wavevectors, and a listed mode's share of the heat is that of all its equivalent wavevectors together. The modes nearest Γ also stand for the longer waves that the mesh misses, so their shares, and those of the lowest frequencies, depend on the mesh.", "Tunnelling between branches is in the conductivity, and is left out of the shares of the heat and of the medians.", "The grains' walls are taken to scatter every phonon. The values by axis within one grain have the bulk crystal's tunnelling.", "An element's sites are numbered in the order in which the structure lists them.", "The heat capacity and the diffusivity too are the vibrations' alone.", "Wavevectors q are in the reciprocal axes of the conventional cell.", "The remaining notes are on the crystal's structure and ground state.", "In our tests on oxides, the gap in r²SCAN with a U missed measured ones by 0.5 eV on average, and was about as often too wide as too narrow.", "r²SCAN+U can choose the wrong magnetic order, or give one to a crystal that really has none."], "caution": "The crystal's structure or ground state is in some doubt; see the notes after the results.", "values": {"conductivity_W_per_m_K": 15, "conductivity_by_axis_W_per_m_K": {"a": 15, "b": 15, "c": 15}, "isotopically_pure_conductivity_W_per_m_K": 15, "conductivity_in_100_nm_grains_W_per_m_K": 9.2, "conductivity_by_axis_within_one_100_nm_grain_W_per_m_K": {"a": 8.9, "b": 8.9, "c": 9.6}, "frequency_below_which_heat_is_carried_in_100_nm_grains_cm-1": {"50%": 127, "90%": 245}, "percent_of_heat_by_the_lowest_three_branches_in_100_nm_grains": 55, "lattice_thermal_diffusivity_mm2_per_s": 3.8, "isochoric_heat_capacity_MJ_per_m3_K": 3.94, "heat_carriers": {"median_free_path_nm": 53, "median_speed_km_per_s": 4.8, "median_lifetime_ps": 9.4, "percent_of_heat_capacity_that_carries_half_the_heat": 0.61}, "frequency_below_which_heat_is_carried_cm-1": {"50%": 107, "90%": 210}, "percent_of_heat_by_frequency_cm-1": {"0 to 50": 5, "50 to 100": 44, "100 to 150": 27, "150 to 200": 13, "200 to 250": 5, "250 to 300": 2, "over 300": 4}, "percent_of_heat_by_branch": {"1": 32, "2": 17, "3": 18, "4": 7, "5": 6, "6": 3, "7 to 120": 16}, "modes_that_carry_the_most_heat": [{"branch": 1, "at": "q = (1/3, 1/5, 1/7)", "equivalent_wavevectors": 8, "frequency_cm-1": 82, "speed_km_per_s": 4.6, "lifetime_ps": 21, "percent_of_heat": 4.1}, {"branch": 3, "at": "q = (0, 1/5, 0)", "equivalent_wavevectors": 2, "frequency_cm-1": 70, "speed_km_per_s": 8.6, "lifetime_ps": 26, "percent_of_heat": 3.9}, {"branch": 1, "at": "q = (0, 1/5, 1/7)", "equivalent_wavevectors": 4, "frequency_cm-1": 65, "speed_km_per_s": 4.8, "lifetime_ps": 33, "percent_of_heat": 3.8}, {"branch": 1, "at": "q = (0, 1/5, 0)", "equivalent_wavevectors": 2, "frequency_cm-1": 38, "speed_km_per_s": 4.8, "lifetime_ps": 80, "percent_of_heat": 3.7}, {"branch": 3, "at": "q = (0, 0, 1/7)", "equivalent_wavevectors": 2, "frequency_cm-1": 94, "speed_km_per_s": 8.4, "lifetime_ps": 17, "percent_of_heat": 3.7}, {"branch": 1, "at": "q = (1/3, 0, 1/7)", "equivalent_wavevectors": 4, "frequency_cm-1": 72, "speed_km_per_s": 4.6, "lifetime_ps": 33, "percent_of_heat": 3.6}, {"branch": 1, "at": "q = (1/3, 1/5, 0)", "equivalent_wavevectors": 4, "frequency_cm-1": 67, "speed_km_per_s": 4.8, "lifetime_ps": 27, "percent_of_heat": 3.2}, {"branch": 1, "at": "q = (1/3, 0, 0)", "equivalent_wavevectors": 2, "frequency_cm-1": 54, "speed_km_per_s": 4.8, "lifetime_ps": 41, "percent_of_heat": 3.2}], "heat_capacity_weighted_anharmonic_linewidth_percent_of_frequency": 1.4, "cubic_forces_at_classical_thermal_displacements_percent_of_harmonic": 18, "four_phonon_percent_of_heat_carrying_phonons_scattering": 4, "tunnelling_percent_of_conductivity": 5}, "structure": {"cell": {"a": 9.891, "b": 8.406, "c": 4.426}, "sites": [["Cr", "4c", 0.0954, 0.25, 0.0228], ["Cr", "8d", 0.1282, 0.5695, 0.5016], ["B", "4c", 0.2787, 0.25, 0.5793], ["O", "4c", 0.2769, 0.25, 0.2535], ["O", "4c", 0.4186, 0.25, 0.7162], ["O", "8d", 0.0326, 0.0815, 0.2664], ["O", "8d", 0.2112, 0.1098, 0.7278]], "relaxed_in": "r²SCAN+U (U = 1 eV on Cr)", "starting_structure": "a measured one from the Crystallography Open Database"}, "ground_state": {"method": "r²SCAN+U", "program": "dft", "energy_above_hull_meV_per_atom": 21, "magnetic_order": "antiferromagnetic", "kind_of_order_is_decided_in_this_method": false}, "notes_on_the_results": {"notes": ["The forces are those of the antiferromagnetic state that was calculated, at 0 K. Its spins then have less symmetry than the crystal, so the fit averages the force constants over their domains, and misses the harmonic forces by 0.5%. Heat that the spins carry is left out, and so is their scattering of phonons. That scattering would lower the lattice's part, above all where the spins are disordered. In our test at 300 K, MnF₂, MnO and MnTe, and NiO and Fe₂O₃ with a U, came out at 0.7 to 1.4 times their measured conductivities, but Cr₂O₃ at 3.4 times.", "The conductivity would be 4% higher without four-phonon scattering, and unchanged in the relaxation-time approximation.", "Our own correction for the longest sound waves, which phono3py's mesh samples poorly, gives 18% of the conductivity.", "Tunnelling isn't calculated again for the mean values without four-phonon scattering, with one isotope of each element and in grains, but is held at 0.74 W/(m K).", "By the fitted force constants, the lowest optical mode at Γ is 142 cm⁻¹, moving the atoms mostly along b, with 59% of its kinetic energy on Cr (44% on Cr2 and 15% on Cr1) and 35% on O (18% on O4); and the lowest mode of the waves that double the cell, at q = (1/2, 0, 0), is 80 cm⁻¹, moving the atoms mostly along b, with 60% of its kinetic energy on Cr (41% on Cr2 and 19% on Cr1) and 36% on O (13% on O4 and 11% on O3).", "A separate calculation of its harmonic spectrum, by frozen waves, found no imaginary mode at its own wavevectors.", "The remaining notes are on the crystal's structure and ground state.", "The magnetic order is undecided, since the lowest states are too close to rank with confidence.", "The gap depends on the order: in r²SCAN+U and on the same k-points, another state, with a net moment of 3.0 μB per formula unit, has a gap that is 0.14 eV narrower.", "In its magnetic order, a distortion shifts atoms by up to 0.01 Å, which is averaged out in the structure that is given."]}, "run_times": {"this_property": ["Drawing of randomly displaced supercells: 3 s on 4 vCPUs (Intel Xeon).", "r²SCAN+U single point, 40 runs (spin-polarised): from 28 s (120 atoms, 3 k-points) to 2.4 min (200 atoms, 4 k-points) on 16 vCPUs (AMD EPYC), summing to 39 min.", "PBEsol+U single point, 2 runs (40 atoms, spin-polarised): 20 s (36 k-points) and 61 s (108 k-points) on 16 vCPUs (AMD EPYC).", "PBEsol+U relaxation (40 atoms, 36 k-points, spin-polarised, 5 steps): 38 s on 16 vCPUs (AMD EPYC).", "PBEsol+U single point with band energies, 2 runs (40 atoms, 108 k-points, spin-polarised): 70 s (bands at 31 k-points) and 98 s (bands at 71 k-points) on 16 vCPUs (AMD EPYC).", "PBEsol+U DFPT permittivity and Born charges with their ground state (40 atoms, 54 k-points, 96-point k-mesh for the field's response in a reduced basis, spin-polarised): 12 min on 16 vCPUs (AMD EPYC).", "phono3py and FourPhonon, phonon Boltzmann transport with three-phonon scattering and randomly sampled four-phonon processes, after a fit of force constants to given forces (40 atoms, 105 three-phonon q-points): 7.2 min on 16 vCPUs (AMD EPYC).", "Together these used 17 vCPU-hours."]}}